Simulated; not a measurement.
{"molecule": "BOF", "what": "The cross section and rate for the ionisation of fluorooxoboron by electrons, with its polarisability, in the gas", "formula": "BFO", "about": "Each species is calculated as one molecule in vacuum, in its lowest form found. Molecules are chosen to fill series, and some have never been made.", "series": ["The ions of MOF, in the gas", "The ions of B(O)X, in the gas", "The ions of BOFₙ, in the gas"], "method": {"structure": "The lowest form found of the neutral, a singlet, from starts that the learned potential OrbMol-v2 proposed. It was relaxed in ωB97X-D3(BJ), in PySCF.", "cross_section": "The binary-encounter-Bethe (BEB) model of Kim and Rudd (Phys. Rev. A 50, 3954), a formula with no fitted constant, on the binding and kinetic energies of Hartree–Fock orbitals from PySCF 2.15.1. Those are in def2-TZVP. The level with the largest share (100%) of the orbital that ωB97X-D3(BJ)'s ion lacks is moved to ωB97M-V's vertical ionisation energy, as is any that lies above that, and the others keep Hartree–Fock's energies, which are often too deep. The rates depend strongly on those levels, so they're rougher than the peak. It's the total over all the ions that a collision gives, but leaves out excitation followed by autoionisation. Orbitals of like energies are listed together.", "on_G₀W₀'s_levels": "The same sum, on ωB97X-D3(BJ)'s orbitals in that basis, with their binding energies from PySCF's G₀W₀ (density-fitted, by analytic continuation), and with no level moved. Each estimates a band of the photoelectron spectrum, without spin–orbit coupling, though beyond about 20 eV a real band often breaks up into satellites. Levels that DFT puts deeper than 40 eV only keep DFT's energies, and are marked so. A level's make-up is Löwdin's, in the free atoms' orbitals.", "dipole_and_polarisability": "ωB97M-V without its VV10 term, in PySCF, with all electrons in x2c-TZVPPall and diffuse functions. The polarisability is the electronic part alone, from the dipole in small static fields."}, "checks_against_measurements": ["On 13 measured peak cross sections of main-group molecules (etchants, CO2 and halides of Si, Ga, Ge and Sn), BEB on Hartree–Fock's levels is off by a mean of 1.54 Å² (20.6%), and it misses the limits that were set beforehand (20% in values, 50% in their differences, and 85% of those with the right sign). Its mean signed error is -9.8%, and its largest is 3.71 Å². Its differences between related molecules are 38% off, and 10 of the 11 that are clearly not zero have the right sign. On those 13, BEB on G₀W₀'s levels is off by 22.7%, and misses the limits too. On 7 more (alcohols, oxides of nitrogen and C2H2), which are too few to judge, the two are off by 12.5% and 20.6%, or 16.1% and 19.5% with a rough value for SiMe4.", "The rates, and the cross sections away from the peak, aren't checked.", "On 240 measured photoelectron bands up to 20 eV, of 50 small closed-shell molecules with no metal (matched in order), G₀W₀ is off by a mean of 0.24 eV (1.6%) and at most 1.0 eV, which passes the limit of 3% that was set beforehand. On 58 measured first bands of closed shells, many with heavy atoms, G₀W₀ is off by a mean of 0.15 eV (1.3%) and at most 0.5 eV, which passes the limit of 3% that was set beforehand. Radicals' aren't checked.", "On 16 measured polarisabilities (of hydrides, halides, three metallocenes and OsO4), ωB97M-V is off by a mean of 0.31 Å³ (3.6%), which passes the limit of 6% that was set beforehand, as do its trends. It had no case like this one, so this counts as unchecked."], "vertical_ionisation_energy_eV": {"ωB97M-V": 13.38, "PBE0-D3(BJ)": 13.36, "r²SCAN-D4": 13.32, "B2GP-PLYP-D3(BJ)": 13.52, "CCSD(T)": 13.57}, "Hartree–Fock_orbitals_[binding_eV,kinetic_eV,electrons]": [[14.3, 55.3, 4, "moved to the ionisation energy"], [17.3, 67.4, 2], [20.8, 80.5, 4], [23.2, 83.3, 2], [36.4, 76.9, 2], [46.4, 103.7, 2], [210.0, 296.4, 2], [559.6, 794.5, 2], [718.2, 1013.3, 2]], "BEB_cross_section_Å²": {"15 eV": 0.153, "20 eV": 0.68, "30 eV": 1.82, "50 eV": 3.06, "70 eV": 3.56, "100 eV": 3.76, "200 eV": 3.36, "500 eV": 2.17, "1000 eV": 1.37}, "its_peak": {"eV": 104, "Å²": 3.76}, "BEB_rate_coefficient_for_Maxwellian_electrons_m³_per_s": {"kT = 2 eV": {"value": 2e-17, "with_the_methods'_highest_and_lowest_ionisation_energies": [1.8e-17, 2.1e-17]}, "kT = 3 eV": {"value": 2.6e-16, "with_the_methods'_highest_and_lowest_ionisation_energies": [2.4e-16, 2.7e-16]}, "kT = 5 eV": {"value": 2.5e-15, "with_the_methods'_highest_and_lowest_ionisation_energies": [2.4e-15, 2.5e-15]}, "kT = 10 eV": {"value": 1.8e-14, "with_the_methods'_highest_and_lowest_ionisation_energies": [1.7e-14, 1.8e-14]}}, "on_G₀W₀'s_levels": {"G₀W₀_levels_[binding_eV,kinetic_eV,electrons,make-up]": [[13.6, 58.3, 4, "77% O 2p"], [15.6, 68.7, 2, "82% O 2p"], [18.8, 79.0, 4, "87% F 2p"], [21.2, 85.2, 2, "86% F 2p"], [31.2, 78.4, 2, "69% O 2s"], [40.5, 104.4, 2, "81% F 2s"], [189.2, 295.8, 2, "99% B 1s", "DFT's"], [523.1, 793.8, 2, "100% O 1s", "DFT's"], [676.2, 1012.8, 2, "100% F 1s", "DFT's"]], "BEB_cross_section_Å²": {"15 eV": 0.126, "20 eV": 0.731, "30 eV": 1.99, "50 eV": 3.35, "70 eV": 3.88, "100 eV": 4.08, "200 eV": 3.63, "500 eV": 2.34, "1000 eV": 1.48}, "its_peak": {"eV": 103, "Å²": 4.08}, "BEB_rate_coefficient_for_Maxwellian_electrons_m³_per_s": {"kT = 2 eV": 1.9e-17, "kT = 3 eV": 2.7e-16, "kT = 5 eV": 2.7e-15, "kT = 10 eV": 1.9e-14}, "agreement": "Its first level, at 13.57 eV, is 1% above ωB97M-V's vertical ionisation energy. Its peak is 8% above that on Hartree–Fock's levels, and its rate at kT = 3 eV is 2% above theirs."}, "in_ωB97M-V": {"dipole_moment_D": 2.19, "mean_polarisability_Å³": 2.51}, "atoms_in_ωB97X-D3(BJ)_Å": "B 0.000 0.000 0.000; O 1.130 -0.105 0.415; F -1.205 0.112 -0.443", "run_times": ["ωB97X-D3(BJ) relaxations of a neutral species, with its vibrations, and its single points in four functionals and with spin–orbit coupling, and its ions at that structure, its Hartree–Fock orbitals and its dipole in small fields, in PySCF (3 atoms): 58 s on 4 vCPUs (AMD EPYC).", "ωB97X-D3(BJ) single points of a neutral and its cation, with the neutral's Hartree–Fock orbitals and G0W0 levels, in PySCF (3 atoms): 9 s on 4 vCPUs (AMD EPYC)."]}